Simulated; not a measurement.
{"film": "amorphous In–Ga oxide (In:Ga = 1:5)", "defect": "one H in an oxygen vacancy", "method": "Plane-wave PAW DFT in VASP 6.6.1, with the potentials In_d, Ga_d_GW, Zn, O and H, at 450 eV, in a periodic amorphous cell of about 72 metal atoms, made self-consistent at the one k-point (¼, ¼, ¼). Each run begins with a rough one in PBEsol, which in a charged cell gives a BRMIX warning, as it starts from neutral atoms. Every run is a single point at a structure that r²SCAN relaxed in our DFT code, in a cell that a learned potential had quenched. A defect's structure is a minimum from a search about one site. It needn't be the lowest there, nor its charge the stable one. The cell has one defect for about 100 O, and a uniform background cancels any charge. Its O are matched to the perfect film's by the least movement, which also names any vacant site, and a distance from the defect is from the nearest of that site and its H. r²SCAN and LAK are meta-GGAs, and HSE06 is a screened hybrid. A quadrupole coupling, as NMR sees it, is C_Q = eQV_zz/h, where V_zz is the largest principal value in size of the electric field gradient at the nucleus, with the atoms at rest and no spin. η is that tensor's asymmetry, from 0 to 1, and near 1 the sign of C_Q means little. Q is 2.85783 for ²H, −25.58 for ¹⁷O, 772 for ¹¹⁵In, 107 for ⁷¹Ga and 122 for ⁶⁷Zn, in mb (Pyykkö, Mol. Phys. 116, 1328, 2018), the last good to 8%. The cores are frozen, so their polarisation is left out. The atoms described are any H, any hydroxyl's O, the nearest metal to any H on metal and, where electrons are trapped, the nearby metal or pair of metals whose spheres gain most s electrons in r²SCAN. Beside an H, those must also match the metals that hold the electrons in our DFT code. If that leaves no O or no metal, the most changed one is added, which is that within 4 Å whose 1s level the defect moves most, up or down. In, Ga and Zn count as bonded to O within 2.65, 2.35 and 2.5 Å, and to H within 2.45, 2.2 and 2.25, and H to O within 1.3.", "film's_making": "The film is modelled by 8 cubic, periodic and stoichiometric cells of 180 atoms, with no surface and no hydrogen of their own. A learned potential cooled each from a melt, at 10 K/ps from 1,900 to 700 K, at no pressure. r²SCAN relaxed the cells to zero pressure, though a cube keeps a shear stress of about 1 GPa, and aged them: it put a vacancy (neutral, and +2) or a proton at each O, or a hydride beside each metal atom, relaxed, undid that and relaxed again, and kept any form that was over 0.04 eV lower with no O–O or metal–metal bond. A wider search can still find lower ones. A sputtered or ALD film isn't made so, and its structure may differ.", "known_errors": "Against PySCF's r²SCAN with all electrons in 11 small molecules, the gradients at In, Ga and Zn were on average 10 to 12% too small with the usual potentials, and 2 to 4% with semicore ones, which free the next s and p shells. With either they were about 4% too small at O, and 3% too large at H. In four cells of amorphous InGaZnO₄, semicore potentials raised In's by 10%, Ga's by 9% and Zn's by 4%. No value here is corrected for that. In five defects' cells with the usual potentials, a cutoff of 600 eV or four k-points moved an element's in r²SCAN by under 1% on average. No larger cell was tried, and no second code has repeated a film.", "lab_check": "Against seven measured couplings of Zn, Ga and O in crystalline oxides and hydroxides, r²SCAN's median miss was 20%, which misses our bar of 15%, LAK's 20% and HSE06's 18%. r²SCAN's were 20 to 26% too small at three Ga, 43% at the one Zn, and up to 17% too large at three O. With semicore potentials, which we tried afterwards, its median miss was 18%. We found none at In or H, or in a film.", "series": "Quadrupole couplings: single H atoms in oxygen vacancies in amorphous In–Ga oxide (In:Ga = 1:5)", "cell": {"name": "cell 3, site 95", "atoms_with_no_defect": "In12 Ga60 O108", "side_Å": 13.06, "film's_density_g/cm³": 5.5}, "charge": "−1", "hydrogen_is": "H on metal", "metals_about_the_vacant_site_in_the_perfect_film": "Ga3", "atoms_within_4_Å_of_the_defect_or_described_below,_by_their_numbers_in_this_cell,_xyz_in_Å": "the vacant site: -0.26 -0.48 0.04; H 179: 0.00 0.00 0.00; Ga 39: -1.19 0.95 -0.56; Ga 30: 1.15 -0.91 1.06; O 99: -0.12 -2.41 0.84; O 86: -2.61 -0.82 0.57; Ga 22: -1.87 -2.53 0.28; O 114: 2.40 0.58 1.25; O 147: -0.36 2.07 -1.80; O 79: -1.71 2.08 0.84; O 139: 1.54 -0.11 -2.48; O 173: 2.53 -1.54 -0.03; O 104: 0.81 -1.16 2.85; O 128: -2.58 0.54 -1.81; O 124: -1.98 -2.53 -1.63; O 120: 1.14 3.06 0.38; Ga 41: 2.13 -2.03 -1.81; Ga 68: -0.31 -2.69 2.69; Ga 47: 2.00 2.26 1.78; O 172: 0.74 -3.11 -2.11; Ga 54: 1.24 2.98 -1.48; Ga 20: -0.52 3.49 1.36; Ga 71: -0.76 -2.91 -3.00; Ga 31: -4.08 -0.18 -0.89; Ga 23: 3.93 -0.10 0.35; O 161: 0.54 2.72 2.82; In 5: -3.12 -4.53 1.42", "about_this_form": ["A wider search in r²SCAN has since found a lower form at this site and charge.", "Its H is bonded as at charge +1, and metals nearby trap the two further electrons. Except in Ga-rich films with no In, such forms nearly always lie over their site's form at +1 in HSE06, even with the Fermi level at the conduction edge.", "The film doesn't go back once this defect is undone, so its changes include a lasting rearrangement."], "nuclei": [{"nucleus": "²H of atom 179", "is": "an H on metal", "neighbours_(and_how_many_O_each_metal_has)": "Ga at 1.62 Å (3 O), Ga at 1.80 Å (4 O); nearest O at 2.56 and 2.76 Å", "C_Q_MHz": {"r²SCAN": 0.1, "LAK": 0.104, "HSE06": 0.104}, "η": {"r²SCAN": 0.03, "LAK": 0.03, "HSE06": 0.03}}, {"nucleus": "¹⁷O of atom 104", "is": "the most changed O within 4 Å", "neighbours_(and_how_many_O_each_metal_has)": "Ga at 1.85 Å (4 O), Ga at 1.90 Å (4 O), Ga at 1.92 Å (5 O)", "from_the_defect_Å": 3.09, "in_the_perfect_film": "Ga at 1.82 Å (4 O), Ga at 1.90 Å (4 O), Ga at 1.96 Å (5 O)", "moved_from_there_Å": 0.46, "in_the_perfect_film_in_r²SCAN": {"C_Q_MHz": 4.99, "η": 0.58}, "C_Q_MHz": {"r²SCAN": -3.95, "LAK": -3.66, "HSE06": -4.11}, "η": {"r²SCAN": 0.8, "LAK": 0.8, "HSE06": 0.77}}, {"nucleus": "⁷¹Ga of atom 39", "is": "the nearest metal to an H on metal", "neighbours": "O at 1.87, 1.87 and 1.91 Å; H at 1.62 Å; nearest metal Ga at 2.98 Å", "from_the_defect_Å": 1.62, "in_the_perfect_film": "O at 1.82, 1.84, 1.87 and 1.90 Å; nearest metal Ga at 2.94 Å", "moved_from_there_Å": 0.09, "in_the_perfect_film_in_r²SCAN": {"C_Q_MHz": 10.8, "η": 0.87}, "C_Q_MHz": {"r²SCAN": 9.5, "LAK": 9.6, "HSE06": 9.5}, "η": {"r²SCAN": 0.77, "LAK": 0.76, "HSE06": 0.8}}, {"nucleus": "¹¹⁵In of atom 5", "is": "a metal with a share of the trapped electrons", "neighbours": "O at 2.11, 2.12 and 2.13 Å; nearest metal Ga at 2.62 Å", "from_the_defect_Å": 5.15, "in_the_perfect_film": "O at 2.07, 2.10, 2.13, 2.24 and 2.30 Å; nearest metal Ga at 3.02 Å", "moved_from_there_Å": 0.22, "s_electrons_gained_in_r²SCAN": 0.15, "in_the_perfect_film_in_r²SCAN": {"C_Q_MHz": 88, "η": 0.58}, "C_Q_MHz": {"r²SCAN": -281, "LAK": -294, "HSE06": -300}, "η": {"r²SCAN": 0.4, "LAK": 0.36, "HSE06": 0.39}}, {"nucleus": "⁷¹Ga of atom 22", "is": "a metal with a share of the trapped electrons", "neighbours": "O at 1.84, 1.88 and 1.91 Å; nearest metal In at 2.62 Å", "from_the_defect_Å": 2.62, "in_the_perfect_film": "O at 1.85, 1.85, 1.92, 2.02 and 2.04 Å; nearest metal Ga at 3.03 Å", "moved_from_there_Å": 1.04, "s_electrons_gained_in_r²SCAN": 0.14, "in_the_perfect_film_in_r²SCAN": {"C_Q_MHz": 12.1, "η": 0.89}, "C_Q_MHz": {"r²SCAN": 15.0, "LAK": -16.3, "HSE06": 15.4}, "η": {"r²SCAN": 0.94, "LAK": 0.95, "HSE06": 0.94}}], "other_atoms_within_4_Å": {"columns": "the atom (and its neighbours), its distance from the defect in Å, C_Q in MHz in the perfect film in r²SCAN, the same here in r²SCAN, LAK and HSE06, and η here in r²SCAN", "rows": ["Ga 30 (4 O and 1 H, was 4 O) 1.79 -15.4 23.1 23.1 24.4 0.72", "O 99 (Ga3, was InGa2) 2.10 5.34 4.52 4.22 4.67 0.47", "O 86 (Ga3) 2.43 5.09 3.51 3.29 3.61 0.95", "O 114 (Ga3) 2.76 5.44 5.56 5.14 5.80 0.21", "O 147 (InGa2) 2.77 -3.63 -3.32 -3.19 -3.43 0.74", "O 79 (Ga3) 2.82 5.37 5.55 5.24 5.69 0.35", "O 139 (Ga3) 2.92 5.68 5.72 5.48 5.80 0.52", "O 173 (InGa3) 2.97 2.93 3.32 3.18 3.41 0.34", "O 128 (Ga3) 3.13 6.60 6.31 5.99 6.48 0.12", "O 124 (Ga3) 3.16 4.84 5.21 4.86 5.40 0.34", "O 120 (Ga3) 3.28 4.69 4.73 4.36 4.92 0.69", "Ga 41 (5 O) 3.39 -19.9 27.9 28.4 28.8 0.32", "Ga 68 (4 O) 3.45 -23.7 28.8 28.8 29.7 0.36", "Ga 47 (4 O) 3.50 15.5 18.5 18.4 19.2 0.17", "O 172 (Ga2, was Ga3) 3.54 5.50 5.27 4.93 -5.49 0.99", "Ga 54 (4 O) 3.55 16.5 17.7 17.6 18.3 0.52", "Ga 20 (5 O) 3.78 15.0 -16.7 -16.8 -17.2 0.67", "Ga 71 (4 O, was 5 O) 3.92 -23.5 -25.0 -25.0 -26.1 0.44", "Ga 31 (5 O) 3.95 -14.8 -12.3 -12.3 -12.7 0.44", "Ga 23 (5 O) 3.95 -15.1 -13.8 -13.8 -14.4 0.40", "O 161 (InGa2) 3.96 5.16 5.26 4.78 5.53 0.63"]}, "run_times": ["r²SCAN ground state, with core levels and field gradients, in VASP, 2 runs (180 atoms): 595 to 642 s each on 16 vCPUs (AMD EPYC, Intel Xeon).", "LAK ground state, with core levels and field gradients, in VASP (180 atoms): 962 s on 16 vCPUs (Intel Xeon).", "HSE06 ground state, with core levels and field gradients, in VASP (180 atoms): 2,740 s on 16 vCPUs (AMD EPYC)."]}